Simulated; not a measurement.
{"formula": "Y2ScRu2", "space_group": "Immm", "property": "Bader charges", "method": {"name": "r²SCAN, with Bader's analysis of the density", "program": "our DFT code", "known_error": "In our tests on over 100 crystals, our DFT code's and VASP's mean charges of an element differed by 0.01 e in the median, and by about 0.3 e at most, in perchlorates, where our DFT code's match a calculation with all the electrons."}, "notes": ["A Bader charge is not an oxidation state: in a salt it's usually smaller, and in an alloy it also counts how the atoms share the space.", "Our own script averages the atoms' charges, and gives any maximum of the density on a bond between two like atoms of a non-metal or metalloid to those atoms.", "Electrons between the atoms, as in an electride, count as an atom's unless the density has a maximum there."], "values": {"mean_charges_e": {"Y": 1.52, "Sc": 1.24, "Ru": -2.14}, "mean_basin_volumes_Å3": {"Y": 16.7, "Sc": 13.0, "Ru": 30.5}}, "structure": {"cell": {"a": 4.12, "b": 5.966, "c": 8.741}, "sites": [["Y", "4i", 0, 0, 0.2999], ["Sc", "2b", 0, 0.5, 0.5], ["Ru", "4g", 0, 0.2765, 0]], "relaxed_in": "r²SCAN", "starting_structure": "a calculated one from the Alexandria database"}, "ground_state": {"method": "r²SCAN", "program": "our DFT code", "energy_above_hull_meV_per_atom": 45, "magnetic_order": "none"}, "run_times": {"this_property": ["Our DFT code, r²SCAN single point with Bader charges (5 atoms, 864 k-points): 18 s on 4 vCPUs (AMD EPYC)."]}}